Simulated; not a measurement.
{"property": "segregation of a dopant, solute or vacancy to a planar fault", "host": "Re", "host_structure": "hcp", "fault": "I2 stacking fault on (0 0 0 1)", "guest": "Ti on a site of Re", "series": ["Guests on sites of Re at the I2 stacking fault on (0 0 0 1) in hcp Re"], "definition": "A segregation energy is that of the cell with the guest at a site, less that with it at the reference, 12.3 Å from the fault's middle. A negative one means that the fault binds the guest.", "method": "r²SCAN, with plane waves and PAW, in a fixed periodic cell of 144 sites, in which the faults lie 27 Å apart and the guest 9.6 Å from its images. The learned potential PET-MAD, which knows no charge, relaxed 15 starts, with the guest or its neighbours pushed off each site. r²SCAN relaxed every atom, from each ideal site, keeping each start's symmetry. The plane waves faded out smoothly about a cutoff of 420 eV, with Gaussian smearing of 0.2 eV, and energies are taken to zero width. It was relaxed on 4×4×1 k-points, and its energy is on 7×7×2. The DFT code's search for lower electronic states ran on each final structure, on the coarser mesh, and included magnetic ones. PBEsol and RPBE repeated the main sites as single points on r²SCAN's structures, at 330 and 330 eV. The structures were scaled by 0.997 for PBEsol and 1.009 for RPBE, which brings the pure host to that functional's own volume. There is no spin–orbit coupling, and no vibration or temperature. Neighbours are listed out to 3.34 Å, or to 1.22 times the nearest one's distance if that is more.", "known_errors": "No segregation energy has been checked directly. The changes that they imply in an intrinsic fault's energy missed their check against four measured alloys of Cu and Ag, with 5 to 10% of solute: all fell, as measured, but the median error was 75% (8 mJ/m²), and the three of Cu fell too far. Wider or longer cells, or denser k-meshes, moved the energies of ten substitutional solutes in nonmagnetic elemental metals by 0.005 eV (5%) on average, and at most by 0.02. Larger cells weren't tried in compounds. A search with three times the starts and no symmetry changed one of 13 cases drawn at random, none of them an interstitial, by over 0.01 eV. That was Ni in TiN, by 0.06, which can leave its site in several directions. A metal's expansion is an estimate, corrected by the finer mesh's stress and a guessed stiffness, and can differ by 0.05 Å from its relaxed structure's.", "segregation_energy_on_the_site_nearest_the_fault's_middle_eV": {"r2SCAN": -0.522, "PBEsol": -0.454, "RPBE": -0.455}, "agreement": "The methods agree on the sign. They span 0.068, or 14% of their mean size.", "sites": [{"height_ang": -1.11, "segregation_energy_eV": {"r2SCAN": -0.522, "PBEsol": -0.454, "RPBE": -0.455}, "r2SCAN": {"without_the_guest": {"stacking": "cubic", "neighbours_ang": "3 Re at 2.731, 9 Re at 2.759", "bader_charge_e": -0.03}, "neighbours_ang": "3 Re at 2.763, 6 Re at 2.813, 3 Re at 2.846", "move_off_the_site_ang": 0.08, "bader_charge_e": 1.42, "segregation_on_the_coarser_mesh_eV": -0.509}}, {"height_ang": -3.36, "segregation_energy_eV": {"r2SCAN": -0.249, "PBEsol": -0.204, "RPBE": -0.209}, "r2SCAN": {"without_the_guest": {"stacking": "hexagonal", "neighbours_ang": "3 Re at 2.728, 9 Re at 2.759", "bader_charge_e": 0.03}, "neighbours_ang": "1 Re at 2.756, 2 Re at 2.762, 4 Re at 2.787, 2 Re at 2.790, 1 Re at 2.848, 2 Re at 2.857", "move_off_the_site_ang": 0.11, "bader_charge_e": 1.43, "segregation_on_the_coarser_mesh_eV": -0.243}}, {"height_ang": -5.58, "segregation_energy_eV": {"r2SCAN": 0.012}, "r2SCAN": {"without_the_guest": {"stacking": "hexagonal", "neighbours_ang": "3 Re at 2.728, 3 Re at 2.749, 6 Re at 2.759", "bader_charge_e": 0.0}, "neighbours_ang": "1 Re at 2.763, 2 Re at 2.773, 2 Re at 2.782, 2 Re at 2.788, 2 Re at 2.794, 1 Re at 2.799, 2 Re at 2.815", "move_off_the_site_ang": 0.05, "bader_charge_e": 1.42, "segregation_on_the_coarser_mesh_eV": 0.023}}, {"height_ang": -10.04, "segregation_energy_eV": {"r2SCAN": 0.012}, "r2SCAN": {"without_the_guest": {"stacking": "hexagonal", "neighbours_ang": "3 Re at 2.735, 3 Re at 2.747, 6 Re at 2.759", "bader_charge_e": 0.0}, "neighbours_ang": "3 Re at 2.775, 4 Re at 2.787, 3 Re at 2.796, 2 Re at 2.811", "move_off_the_site_ang": 0.03, "bader_charge_e": 1.42, "segregation_on_the_coarser_mesh_eV": 0.013}}, {"height_ang": -12.28, "role": "the reference", "stands_at_eV": 0.0, "r2SCAN": {"without_the_guest": {"stacking": "hexagonal", "neighbours_ang": "3 Re at 2.735, 3 Re at 2.747, 6 Re at 2.759", "bader_charge_e": 0.0}, "neighbours_ang": "3 Re at 2.776, 4 Re at 2.787, 3 Re at 2.796, 2 Re at 2.812", "move_off_the_site_ang": 0.03, "bader_charge_e": 1.42}}], "change_in_the_fault's_energy_for_each_percent_of_those_sites_mJ_per_m2": {"about": "It's an estimate for dilute guests spread at random, with no segregation. One part sums the energies on the 6 atomic planes of Re nearest the fault, and is uncertain by about 1.8, from the reference alone. The other is from the clean fault's energies in the DFT code under biaxial strains of ±2%, as each per cent changes the lattice by +0.04%, taken as alike along all axes.", "r2SCAN": -37.0, "its_parts": {"from_the_sites": -36.9, "from_the_lattice": -0.1}}, "relaxation_volume_at_the_reference_from_the_cell's_pressure_r2SCAN_ang3": 1.8, "clean_fault_r2SCAN": {"energy_mJ_per_m2": 201, "expansion_along_the_normal_ang": 0.01, "volume_for_each_site_ang3": 14.71}, "perfect_crystal_r2SCAN": {"space_group": "P6_3/mmc (194)", "unstrained_cell_to_which_the_indices_refer": {"a_ang": 2.759, "b_ang": 2.759, "c_ang": 4.461, "alpha": 90.0, "beta": 90.0, "gamma": 120.0}, "bulk_modulus_at_fixed_shape_and_sites_GPa": 387}, "structures_r2SCAN": {"about": "The atoms are those nearest the guest, in Å from it, with z along the fault's normal.", "cell_ang": [[8.276, -4.778, 0.0], [0.0, 9.557, 0.0], [-1.379, -0.796, 26.776]], "at_a_height_of_-1.11_ang": ["Ti 0.000 0.000 0.000", "Re 0.001 -1.645 2.220", "Re -1.424 0.824 2.220", "Re 1.426 0.823 2.220", "Re 1.414 2.430 -0.091", "Re 2.812 0.010 -0.091", "Re 1.397 -2.440 -0.090", "Re -1.414 2.430 -0.090", "Re -1.398 -2.440 -0.090", "Re -2.813 0.009 -0.090", "Re -1.379 -0.796 -2.357", "Re 0.003 1.596 -2.357", "Re 1.384 -0.796 -2.357", "Re -2.709 -1.564 2.114", "Re 2.713 -1.565 2.116", "Re 0.001 3.131 2.116", "Re 0.003 -3.163 -2.315", "Re -2.738 1.584 -2.315", "Re 2.743 1.584 -2.317", "Re -0.001 0.000 -4.570", "Re -1.379 -0.796 4.402", "Re -0.002 1.587 4.406", "Re 1.374 -0.795 4.406", "Re 1.376 -4.014 2.154", "Re -2.788 3.199 2.154", "Re -1.376 -4.016 2.153", "Re -4.166 0.816 2.153", "Re 0.000 4.774 -0.066", "Re 4.134 -2.387 -0.066", "Re 4.141 2.391 -0.066"], "at_the_reference": ["Ti 0.000 0.000 0.000", "Re 1.371 0.792 2.279", "Re 1.390 2.402 -0.026", "Re 2.775 0.003 -0.026", "Re 1.368 -2.426 -0.026", "Re -1.417 2.398 -0.026", "Re -0.024 -1.616 2.274", "Re -1.411 0.787 2.274", "Re -1.395 -2.422 -0.026", "Re -2.795 0.002 -0.026", "Re 1.365 0.788 -2.311", "Re -0.024 -1.608 -2.307", "Re -1.404 0.783 -2.307", "Re 2.718 -1.593 2.189", "Re -0.021 3.150 2.189", "Re 2.722 -1.595 -2.234", "Re -0.020 3.155 -2.234", "Re -2.764 -1.596 2.199", "Re -2.767 -1.598 -2.242", "Re -0.018 -0.010 4.471", "Re -0.016 -0.009 -4.534", "Re -0.016 4.764 -0.018", "Re 4.118 -2.396 -0.018", "Re 4.132 2.386 -0.018", "Re 2.754 3.177 -2.259", "Re 4.128 0.797 -2.259", "Re 1.353 -4.007 2.220", "Re -2.794 3.176 2.220", "Re -1.395 -4.010 2.216", "Re -4.170 0.797 2.216"]}, "run_times": ["r²SCAN relaxation of the perfect crystal, in the DFT code (2 atoms): 23 s on 8 vCPUs (AMD EPYC).", "r²SCAN relaxation of a fault, with single points of it and of the perfect crystal, in the DFT code (12 atoms): 305 s on 16 vCPUs (AMD EPYC).", "a search of a guest's sites and forms on the learned potential PET-MAD (144 atoms): 63 s on 16 vCPUs (AMD EPYC).", "r²SCAN runs of the wide cell without a guest, in the DFT code, 2 runs (144 atoms): 231 to 672 s each on 16 vCPUs (AMD EPYC, AMD EPYC 9755).", "r²SCAN relaxation and single point of a guest at one site, in the DFT code, 5 runs (144 atoms): 2,641 to 9,027 s each on 16 vCPUs (AMD EPYC, Intel Xeon).", "PBEsol search for the perfect crystal's volume, in the DFT code (2 atoms): 11 s on 8 vCPUs (AMD EPYC).", "PBEsol single points on r²SCAN's structures, in the DFT code, 3 runs (144 atoms): 935 to 3,918 s each on 16 vCPUs (AMD EPYC 9755, Intel Xeon, Intel Xeon 6975P-C).", "RPBE search for the perfect crystal's volume, in the DFT code (2 atoms): 14 s on 8 vCPUs (AMD EPYC).", "RPBE single points on r²SCAN's structures, in the DFT code, 3 runs (144 atoms): 1,684 to 3,520 s each on 16 vCPUs (AMD EPYC 9755, Intel Xeon)."]}